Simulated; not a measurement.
{"formula": "Sc4Co2NiIr", "space_group": "R-3m", "property": "magnetic ground state among collinear orders", "method": {"name": "r²SCAN", "program": "dft", "known_error": "On metals of V to Ni other than oxides and halides in our tests, it told rightly whether a magnet has a net moment or is an antiferromagnet in 82 of 96, made strong magnets' net moments 14% too large on average, and gave moments to 13 of 22 that have no magnetic order. Its competing phases and elements may have used any of our builds. Put on one zero, their energies agreed within 0.13 meV per atom in nine of ten, but about one magnetic run in fifty ended in another state."}, "notes": ["The moments are spins alone, and a site's is that within a sphere whose radius is about 0.4 of its atom's shortest bond.", "A label such as Sc1 counts that element's sites, in the structure's order.", "The values with spin–orbit coupling rest on a further run, with no atom moved and the spins started along c. All the others leave it out.", "The polarisation is averaged over about 0.1 eV.", "Moments that are too large can reverse the polarisation's sign, as they do in iron.", "r²SCAN puts the magnetic metals Cr, Fe and Co too low in energy beside many of their compounds, so one that has been made can seem unstable, most of all where that element is among its competing phases.", "In our tests r²SCAN made most magnetic metals' net moments too large, a few by over half. A weak moment can be several times too large, and even a large one may not be real."], "caution": "Some of these results are doubtful; see the notes after them.", "values": {"magnetic_order": "ferromagnetic", "kind_of_order_is_decided_in_this_method": false, "net_moment_μB_per_formula_unit": 1.41, "magnetisation_T": 0.13, "site_moments_μB": {"Sc1": -0.21, "Sc2": -0.22, "Co": 1.35, "Ni": 0.56, "Ir": 0.18}, "spin_polarisation_at_fermi_level_percent": 49, "with_spin_orbit": {"sizes_of_spin_moments_μB": {"Sc": 0.22, "Co": 1.35, "Ni": 0.56, "Ir": 0.17}, "net_spin_moment_μB_per_formula_unit": 1.33}, "without_it_on_the_same_k_points": {"sizes_of_spin_moments_μB": {"Sc": 0.22, "Co": 1.34, "Ni": 0.56, "Ir": 0.18}, "net_spin_moment_μB_per_formula_unit": 1.29}, "list_of_orders": [{"order": "parallel spins", "energy_meV_per_magnetic_atom": 0}, {"order": "spins opposed in 1/3 of the Co–Ni pairs at 3.17 Å, 2/3 of the Co–Co pairs at 4.49 Å and all of the Co–Ni pairs at 5.50 Å (0.3 μB on Ni)", "energy_meV_per_magnetic_atom": 5.6}, {"order": "spins opposed in none of the Co–Ni pairs at 3.17 Å, 1/4 of the Co–Co pairs at 4.49 Å and 1/4 of the Co–Ni pairs at 5.50 Å", "energy_meV_per_magnetic_atom": 70}]}, "structure": {"cell": {"a": 4.488, "c": 21.999}, "sites": [["Sc", "6c", 0, 0, 0.1248], ["Sc", "6c", 0, 0, 0.3749], ["Co", "6c", 0, 0, 0.2503], ["Ni", "3a", 0, 0, 0], ["Ir", "3b", 0, 0, 0.5]], "relaxed_in": "r²SCAN", "starting_structure": "a calculated one from the Alexandria database"}, "ground_state": {"method": "r²SCAN", "program": "dft", "energy_above_hull_meV_per_atom": 9}, "notes_on_the_results": {"notes": ["By their coarse meshes of k-points, the list's energies can be several meV off.", "The magnetic order is undecided, since the lowest states are too close to rank with confidence. One of them has opposed spins and no net moment, and the values are for another.", "This is the lowest state found from 13 collinear starts. The list's distances and energies, per Co or Ni atom, are from rougher runs with fewer k-points, on the structure relaxed from parallel spins. With the full k-points, and relaxed only where that promised a gain, the best other state lies 2.5 meV per Co or Ni atom higher. The list leaves out further states, from +83 up."]}}